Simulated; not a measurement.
{"formula": "Sr2Sb2O7", "space_group": "Imma", "property": "Bader charges", "method": {"name": "r²SCAN, with Bader's analysis of the density", "program": "our DFT code", "known_error": "In our tests on over 100 crystals, our DFT code's and VASP's mean charges of an element differed by 0.01 e in the median, and by about 0.3 e at most, in perchlorates, where our DFT code's match a calculation with all the electrons."}, "notes": ["A Bader charge is not an oxidation state: in a salt it's usually smaller, and in an alloy it also counts how the atoms share the space.", "Our own script averages the atoms' charges, and gives any maximum of the density on a bond between two like atoms of a non-metal or metalloid to those atoms.", "The values leave out spin–orbit coupling.", "The remaining notes are on the crystal's structure and ground state.", "The gap in r²SCAN is typically 20 to 30% too narrow, by our tests."], "structure": {"cell": {"a": 7.483, "b": 10.4, "c": 7.714}, "sites": [["Sr", "4a", 0, 0, 0], ["Sr", "4c", 0.25, 0.25, 0.25], ["Sb", "4b", 0, 0, 0.5], ["Sb", "4d", 0.25, 0.25, 0.75], ["O", "4e", 0, 0.25, 0.8467], ["O", "8h", 0, 0.0912, 0.2819], ["O", "16j", 0.203, 0.1188, 0.5695]], "relaxed_in": "r²SCAN", "starting_structure": "a calculated one from the Materials Project"}, "values": {"mean_charges_e": {"Sr": 1.64, "Sb": 3.09, "O": -1.35}, "mean_basin_volumes_Å3": {"Sr": 16.4, "Sb": 9.1, "O": 14.2}}, "ground_state": {"method": "r²SCAN", "program": "our DFT code", "energy_above_hull_meV_per_atom": 0, "magnetic_order": "none"}, "run_times": {"this_property": ["Our DFT code, r²SCAN single point with Bader charges (22 atoms, 5×5×5 k-mesh): 21 s on 4 vCPUs (AMD EPYC)."]}}